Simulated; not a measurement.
{"formula": "Ba2Ir3SbO12", "space_group": "C2", "property": "band gap", "method": {"name": "HSE06, without phonons or spin–orbit coupling", "program": "The DFT code (and the DFT code for the ground state's spin–orbit coupling)", "known_error": "In our one test on a magnet of a 4d or 5d metal HSE06's gap was about 2 eV wider than the measured one, and in 44 magnetic insulators of 3d metals it missed by 0.7 eV on average."}, "notes": ["Whether the gap is direct is judged in the zone of the magnetic cell, which is twice as large as the crystal's primitive cell and folds its bands.", "HSE06 with spin–orbit coupling isn't set up here for magnets.", "Spin–orbit coupling, which is left out, may change this gap.", "An atomic sphere holds only a third to three quarters of a 4d or 5d ion's spin.", "The remaining notes are on the crystal's structure and ground state.", "A non-collinear magnetic order, of which none was calculated, may be lower.", "The ground state's two gaps alone don't show whether spin–orbit coupling has inverted the bands.", "The magnetic orders were compared without spin–orbit coupling, which is strong on Ir, and can change which is lowest.", "r²SCAN can choose the wrong magnetic order, or give one to a crystal that really has none."], "caution": "Some of these results are doubtful; see the notes after them.", "structure": {"cell": {"a": 12.219, "b": 7.078, "c": 7.194, "beta": 125.01}, "sites": [["Ba", "4c", 0.1151, 0, 0.3612], ["Ir", "2a", 0, 0.4411, 0], ["Ir", "4c", 0.2482, 0.6871, 0.9985], ["Sb", "2b", 0, 0.4426, 0.5], ["O", "4c", 0.0837, 0.4238, 0.3291], ["O", "4c", 0.1171, 0.6477, 0.0585], ["O", "4c", 0.1181, 0.229, 0.0616], ["O", "4c", 0.1224, 0.2279, 0.6736], ["O", "4c", 0.1312, 0.6448, 0.6685], ["O", "4c", 0.1746, 0.9381, 0.9226]], "relaxed_in": "r²SCAN", "starting_structure": "a calculated one from the Alexandria database"}, "values": {"band_gap_eV": 1.3, "gap_type": "indirect", "least_direct_gap_eV": 1.37, "band_gap_with_spin_orbit_eV": null, "sizes_of_the_largest_moments_within_atomic_spheres_μB": {"Ir": 0.83, "O": 0.15}}, "ground_state": {"method": "r²SCAN", "program": "The DFT code, and the DFT code for spin–orbit coupling, in r²SCAN's locally collinear form", "energy_above_hull_meV_per_atom": 72, "band_gap_eV": 0.17, "band_gap_with_spin_orbit_eV": 0.07, "magnetic_order": "antiferromagnetic"}, "notes_on_the_results": {"notes": ["HSE06 can hold up moments and open a false gap in a compound of a 4d or 5d metal that is really a metal, as many ruthenates and molybdates are.", "The remaining notes are on the crystal's structure and ground state.", "The crystal's relaxation began in space group R-3m with 18 atoms in the primitive cell, and didn't keep that symmetry.", "By the formula's charges, its Ir has four 5d electrons, and in an octahedron spin–orbit coupling usually leaves such an ion with no moment (J = 0). So the real crystal may well have no moments on Ir, and no order of them. In our tests K₂OsBr₆ and Ba₂YIrO₆ kept their moments even with the coupling, though both are really non-magnetic (Warzanowski et al., doi:10.1103/PhysRevB.108.125120, 2023; and Hammerath et al., arXiv:1707.06027, 2017).", "The two runs' gaps are 0.07 eV with the coupling and 0.19 eV without it. The gap with the coupling is given as it stands, so its difference from the ground state's own gap includes the change of PAW data. The spins' common axis was held where it started, and another may be lower in energy.", "With spin–orbit coupling, Ir's spin density can point many ways within each atom, and r²SCAN has no unique form for that. The run with it takes the locally collinear form, which follows the spin's direction at each point. The gap and Ir's spin can depend strongly on that choice, and on the code. The projected form, which is the DFT code's default and takes only the spin along one axis, tends to give narrower gaps, and the multicollinear form wider ones. None is known to be the most accurate."]}, "run_times": {"this_property": ["HSE06 single point with band energies, 2 runs (36 atoms, 15 k-points, spin-polarised): 2.8 min (bands at 8 k-points) and 3.9 min (bands at 5 k-points) on 16 vCPUs (Intel Xeon)."]}}